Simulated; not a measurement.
{"material": "amorphous Si₂N₂O", "defect": "Ge in place of Si", "method": "These results are calculated by density functional theory, in the hybrid HSE06 unless a key names another functional. The film is modelled by 6 periodic cells, with no surface, which were chosen from 32 for a low energy, a wide gap and few dangling bonds. First the learned potential PET-MAD-S 1.6 quenched 1 from the melt at about 60 K/ps, with springs to keep hot anions from pairing; learned NEP potentials quenched 5 from the melt at about 4 K/ps and a chosen density, with springs against gas molecules, and the learned PET-MAD-S 1.6 annealed those. r²SCAN then aged each by keeping whichever of over 100 local disturbances lowered it, and r²SCAN+rVV10 relaxed it to zero stress. Plain r²SCAN then relaxed its atoms once more. Each site is a random Si atom of a cell. The film only relaxes about the defect, and isn't melted or annealed with it, so an impurity that was there during growth may be bonded otherwise. Our plane-wave PAW DFT code relaxed each charge at fixed volume and spin, first in r²SCAN (500 eV) from distorted starts and from the neighbouring charges' structures, and then in HSE06 (450 eV) from the best of those, at the k-point (¼, ¼, ¼), with Γ too for the band edges. Spin–orbit coupling and zero-point motion are left out. Charged cells have Kumagai and Oba's correction, and vertical levels that of Gake et al., both in our own code, with the film's dielectric constants from perturbation theory in r²SCAN, at Γ in one to three of its cells.", "known_error": "In our tests, mostly on vacancies, H and main-group guests in oxides and nitrides, a site's thermodynamic level in HSE06 moved by 0.05 eV in VASP at the same structures (root mean square), by 0.2 in a cell four times as large, and by 0.2 with 60% more starts, which moved a mean of six sites by 0.1. Most hardly moved, and a few by 1 eV or more. Those starts moved HSE06's vertical levels by 0.4 eV, and formation energies in both HSE06 and r²SCAN by 0.2, apart from two sites in Si₃N₄. Where we compared them, HSE06's gaps of such cells lay from about 1.5 eV under measured ones (SiO₂ and AlN) to about 1 over (Nb₂O₅), so whether a level near an edge is in a real film's gap isn't settled.", "check_against_measurements": "We found no measured level of an identified defect in an amorphous nitride. In HSE06, eleven vertical levels in amorphous oxides were 0.9 eV from measured absorption, photoemission and detrapping energies (root mean square), which misses our bar of 0.6, though an absorption also has the attraction that these leave out. The error in a change was 1.2 eV, against 2.1 for predicting none. HSE06's thermodynamic levels in two silicate glasses failed against redox potentials in melts: under 80% of pairs were in order, and changes were worse than predicting none. A melt compensates each charge and these cells don't, and the errors follow the defect's charge, by about 1 eV for each unit.", "definitions": "A level is the Fermi level at which two relaxed charges are equal in energy, whatever barrier lies between them. A vertical level keeps the atoms of its first charge, and has no attraction between electron and hole. Each method's edges are its own highest filled and lowest empty levels of the same cell with nothing added. They can be tail states, and they and the film's own traps can lie on the miscoordinated atoms that a fast quench leaves. U is the level at which a charge gains an electron less that at which it loses one. It is given only at sites where every carrier is on or beside the defect, and the spin on the Ge changes in both steps with no bond between anions made or broken, so its mean needn't be the difference of the mean levels. A carrier counts as spread if under about half of it lies in a sphere of 15 atoms' volume. So small a cell can't hold a shallow, hydrogen-like state. A state with no unpaired electron is spin-restricted. Each method has its own state of each charge, which is the lowest that it found, except that one with a spread carrier has to be 0.7 eV lower to count, and one with a carrier trapped elsewhere 0.5 eV. Charges that weren't tried can be lower, as the film itself can trap further carriers. A bond is any contact within 0.45 Å of the covalent radii's sum that no third atom bridges at over 80°. Formation energies have the Fermi level at the method's own valence edge, and exchange atoms with Ge and Si. They leave out what the glass itself gained, where undoing the defect shows a gain. If the Ge held all the change, its formal valence would be the charge plus 4. An atom's spin or share is that in its Voronoi cell.", "charges_tried": ["+1", "0", "−1", "−2"], "site": "1 of 6", "place_angstrom": [10.69, 8.48, 1.47], "bonds_of_the_Si_that_was_there_in_r2scan": "O at 1.62, N at 1.68, N at 1.69, N at 1.74 Å", "the_host_cells_atoms_by_number_of_bonds_in_r2scan": {"N": {"3": 44}, "O": {"2": 22}, "Si": {"4": 44}}, "structure_before_relaxing_made_from_the_r2scan_host": {"lattice_angstrom": [[11.022, -0.137, 0.061], [-0.137, 10.921, 0.035], [0.061, 0.035, 10.791]], "positions_angstrom": {"N1": [3.45, 0.89, 3.95], "N2": [7.99, 3.3, 9.17], "N3": [1.53, 9.65, 4.34], "N4": [6.12, 5.06, 7.89], "N5": [3.49, 0.44, 9.02], "N6": [10.26, 2.83, 3.14], "N7": [5.55, 7.4, 6.23], "N8": [6.37, 1.04, 4.39], "N9": [5.03, 4.61, 10.49], "N10": [3.64, 9.05, 10.58], "N11": [4.93, 0.68, 6.58], "N12": [4.88, 2.7, 8.5], "N13": [4.54, 2.79, 2.05], "N14": [6.62, 2.12, 0.44], "N15": [1.38, 8.79, 1.58], "N16": [0.16, 9.2, 6.72], "N17": [6.08, 4.74, 2.17], "N18": [4.64, 6.94, 9.14], "N19": [0.5, 1.02, 10.42], "N20": [4.67, 9.4, 4.94], "N21": [1.73, 7.89, 9.53], "N22": [10.86, 1.03, 7.78], "N23": [0.22, 6.28, 5.93], "N24": [6.95, 2.76, 6.6], "N25": [2.53, 2.38, 7.16], "N26": [7.3, 9.43, 4.46], "N27": [10.36, 9.59, 9.31], "N28": [8.84, 5.11, 7.34], "N29": [10.56, 7.89, 3.03], "N30": [3.05, 0.75, 0.91], "N31": [2.53, 7.8, 6.18], "N32": [8.3, 6.75, 2.13], "N33": [10.37, 7.36, 0.24], "N34": [9.1, 0.98, 10.05], "N35": [9.21, 7.87, 5.26], "N36": [0.75, 1.43, 5.12], "N37": [8.6, 5.72, 10.04], "N38": [2.05, 6.96, 3.7], "N39": [0.64, 3.85, 7.04], "N40": [9.26, 0.19, 4.24], "N41": [9.79, 4.44, 0.94], "N42": [3.1, 6.57, 0.95], "N43": [4.09, 9.12, 7.78], "N44": [10.11, 7.2, 8.21], "O45": [8.88, 10.09, 6.84], "O46": [9.87, 9.85, 1.2], "O47": [10.54, 3.34, 9.5], "O48": [2.37, 10.61, 6.56], "O49": [6.84, 0.93, 8.58], "O50": [6.06, 7.17, 3.55], "O51": [3.49, 4.93, 3.18], "O52": [5.25, 3.57, 4.64], "O53": [3.29, 4.76, 8.22], "O54": [2.64, 5.07, 5.75], "O55": [0.96, 5.16, 2.22], "O56": [7.74, 3.3, 3.99], "O57": [2.48, 2.73, 9.91], "O58": [1.22, 2.88, 1.32], "O59": [0.76, 0.7, 2.84], "O60": [7.61, 0.08, 2.02], "O61": [5.17, 0.2, 2.26], "O62": [9.73, 3.52, 5.61], "O63": [5.55, 10.76, 10.72], "O64": [5.86, 6.99, 0.84], "O65": [9.43, 5.41, 3.97], "O66": [7.38, 7.38, 8.23], "Si67": [5.92, 6.76, 7.84], "Si68": [9.25, 3.81, 4.11], "Si69": [10.39, 4.69, 6.56], "Si70": [5.65, 3.52, 0.91], "Si71": [5.9, 1.73, 7.52], "Si72": [6.59, 2.67, 4.93], "Si73": [6.59, 6.4, 2.18], "Si74": [6.31, 0.56, 1.16], "Si75": [4.82, 4.06, 3.15], "Si76": [1.79, 0.45, 4.12], "Si77": [10.37, 7.54, 6.53], "Si78": [-0.01, 8.1, 9.4], "Si79": [3.89, 10.71, 10.58], "Si80": [7.62, 0.06, 3.66], "Si81": [3.29, 2.1, 8.67], "Si82": [8.79, 9.6, 5.28], "Si83": [3.92, 1.23, 2.32], "Si84": [9.26, 6.14, 0.75], "Si85": [4.81, 4.37, 8.78], "Si86": [4.87, 0.24, 4.88], "Si87": [9.22, 4.12, 10.12], "Si88": [6.03, 8.3, 4.73], "Si89": [10.08, 10.69, 10.61], "Si90": [1.87, 6.44, 5.35], "Si91": [4.15, 8.36, 6.25], "Si92": [1.65, 9.28, 5.99], "Si93": [9.28, 7.0, 3.66], "Si94": [0.86, 2.12, 6.69], "Si95": [7.5, 4.04, 7.65], "Si96": [10.61, 1.26, 3.86], "Si97": [2.34, 4.12, 7.06], "Si98": [3.67, 10.72, 7.55], "Si99": [4.69, 6.29, 10.82], "Si100": [10.53, 1.73, 9.34], "Si101": [2.33, 8.04, 0.41], "Si102": [8.66, 6.42, 8.5], "Si103": [7.6, 1.76, 9.76], "Si104": [0.05, 3.86, 1.82], "Si105": [10.28, 10.24, 7.7], "Si106": [1.23, 8.39, 3.25], "Si107": [1.76, 1.75, 0.3], "Si108": [2.42, 5.86, 2.42], "Si109": [3.47, 8.23, 9.07], "Ge110": [10.69, 8.48, 1.47]}}, "gap_in_hse06_ev": 5.14, "gap_in_r2scan_ev": 4.16, "levels": [{"charges": "+1/0", "above_valence_edge_in_hse06_ev": 0.24, "below_conduction_edge_in_hse06_ev": 4.89, "above_valence_edge_in_r2scan_ev": -0.22, "notes_on_hse06": ["Here a carrier lies mainly on the film's atoms beyond the defect's first neighbours at charge +1, in a trap that the film has anyway or that the defect made."]}, {"charges": "0/−1", "above_valence_edge_in_hse06_ev": 4.67, "below_conduction_edge_in_hse06_ev": 0.46, "above_valence_edge_in_r2scan_ev": 3.89}, {"charges": "−1/−2", "above_valence_edge_in_hse06_ev": 2.73, "below_conduction_edge_in_hse06_ev": 2.4, "above_valence_edge_in_r2scan_ev": 1.96}, {"charges": "0/−2", "above_valence_edge_in_hse06_ev": 3.7, "below_conduction_edge_in_hse06_ev": 1.43, "above_valence_edge_in_r2scan_ev": 2.92}], "vertical_levels": [{"from_charge": "−1", "to_charge": "0", "above_valence_edge_in_hse06_ev": 2.55, "below_conduction_edge_in_hse06_ev": 2.58}, {"from_charge": "−1", "to_charge": "−2", "above_valence_edge_in_hse06_ev": 5.76, "below_conduction_edge_in_hse06_ev": -0.62, "notes_on_hse06": ["Here it lies within the conduction band."]}], "u_by_charge_in_hse06_ev": {"−1": -1.94}, "states_in_hse06": [{"charge": "+1", "unpaired_electrons": 1, "carriers": "some trapped elsewhere in the film", "lowest_of_the_charges_tried_at_fermi_levels": "below 0.24 eV", "formation_energy_in_r2scan_ev": 3.59, "correction_included_in_hse06_ev": 0.34, "bonds_of_the_added_Ge": "O at 1.73, N at 1.77, N at 1.79, N at 1.85 Å", "atoms_with_most_spin": [{"atom": "N21", "spin": 0.47, "from_the_added_atom_angstrom": 3.4, "bonds": "Si at 1.81, Si at 1.85, Si at 1.86 Å"}, {"atom": "N10", "spin": 0.45, "from_the_added_atom_angstrom": 4.2, "bonds": "Si at 1.72, Si at 1.73, Si at 1.74 Å"}], "other_minima": [{"uncorrected_energy_over_this_in_hse06_ev": 0.54, "unpaired_electrons": 1}], "unpaired_electrons_tried_in_either_method": [1], "starts": {"HSE06": 3, "r²SCAN": 8}, "largest_force_ev_per_angstrom": 0.011, "relaxed_positions_of_atoms_that_moved_over_0.15_angstrom": {"O46": [9.75, 9.99, 1.21]}}, {"charge": "0", "unpaired_electrons": 0, "lowest_of_the_charges_tried_at_fermi_levels": "above 0.24 eV and below 3.70 eV", "formation_energy_in_r2scan_ev": 3.37, "bonds_of_the_added_Ge": "O at 1.73, N at 1.77, N at 1.78, N at 1.84 Å", "unpaired_electrons_tried_in_either_method": [0], "starts": {"HSE06": 1, "r²SCAN": 11}, "largest_force_ev_per_angstrom": 0.046, "relaxed_positions_of_atoms_that_moved_over_0.15_angstrom": {"O46": [9.75, 9.97, 1.2]}}, {"charge": "−1", "unpaired_electrons": 1, "carriers": "on or beside the defect", "formation_energy_in_r2scan_ev": 7.25, "correction_included_in_hse06_ev": 0.21, "bonds_of_the_added_Ge": "N at 1.84, N at 1.86, O at 1.87, N at 1.98 Å", "atoms_with_most_spin": [{"atom": "Ge110", "spin": 0.34}, {"atom": "O46", "spin": 0.23, "from_the_added_atom_angstrom": 1.9, "bonds": "Si at 1.61, Ge at 1.87 Å"}, {"atom": "N15", "spin": 0.14, "from_the_added_atom_angstrom": 2.0, "bonds": "Si at 1.64, Si at 1.67, Ge at 1.98 Å"}], "other_minima": [{"uncorrected_energy_over_this_in_hse06_ev": -0.39, "unpaired_electrons": 1, "carriers": "some trapped elsewhere in the film"}], "unpaired_electrons_tried_in_either_method": [1], "starts": {"HSE06": 2, "r²SCAN": 14}, "largest_force_ev_per_angstrom": 0.016, "relaxed_positions_of_atoms_that_moved_over_0.15_angstrom": {"N15": [1.61, 8.79, 1.68], "O46": [9.18, 9.8, 1.08], "O60": [7.58, 0.27, 2.09], "Si89": [9.95, 10.6, 10.64], "Ge110": [10.7, 8.74, 1.34]}}, {"charge": "−2", "unpaired_electrons": 0, "carriers": "on or beside the defect", "lowest_of_the_charges_tried_at_fermi_levels": "above 3.70 eV", "formation_energy_in_r2scan_ev": 9.21, "correction_included_in_hse06_ev": 0.76, "bonds_of_the_added_Ge": "N at 1.87, N at 1.88, N at 1.93, Si at 2.48 Å", "unpaired_electrons_tried_in_either_method": [0, 2], "starts": {"HSE06": 1, "r²SCAN": 31}, "largest_force_ev_per_angstrom": 0.016, "relaxed_positions_of_atoms_that_moved_over_0.15_angstrom": {"N19": [0.67, 0.9, 10.45], "N27": [10.08, 9.53, 9.32], "N29": [10.47, 8.05, 3.01], "O46": [7.57, 10.04, 0.28], "O47": [10.59, 3.2, 9.55], "O57": [2.63, 2.77, 10.03], "O60": [7.77, 0.47, 2.2], "O61": [5.39, 0.04, 2.15], "O63": [5.42, 10.89, 10.58], "Si74": [6.6, 0.27, 0.97], "Si83": [4.14, 1.09, 2.26], "Si89": [9.18, 10.33, 10.62], "Si100": [10.67, 1.54, 9.5], "Ge110": [10.49, 8.9, 1.34]}}]}